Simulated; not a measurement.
{"material": "amorphous SiO₂ on SiGe", "family": "amorphous insulators on silicon, germanium and other cubic channels", "design": {"channel": "SiGe", "host": "Si", "guest": null, "share": 0.4, "nitrogen": 0}, "what": "one periodic stack of amorphous SiO₂ and SiGe(001), with two interfaces", "formula": "Ge44O106Si89", "method": "A stack is periodic, with two abrupt interfaces on SiGe(001), and has no native oxide, interlayer, hydrogen or fixed charge. The insulator has just enough extra anions to take the electrons of the faces' cut bonds. The channel is an unstrained, ordered cell of eight atoms, and not a random alloy. The insulator was melted and quenched between the faces by the learned potential PET-MAD, with every mass set to 25 u, under restraints that keep the channel whole, its back bonds free of anions, the anions apart and the film unpolarised. Then r²SCAN relaxed it for up to about eight steps at one k-point, with the channel's inner planes held, and lined up the two sides by the potentials at their atoms. The insulator's edges are medians over 6 cells of the glass alone, which PET-MAD quenched and r²SCAN relaxed. They are from PBE0 with 1/ε∞ of exact exchange, in one snapshot of PET-MAD's zero-point and 300 K vibrations. The channel's edges are HSE06's at r²SCAN's lattice, with the valence edge raised as spin–orbit coupling raises r²SCAN's. The code is our DFT code, but for the channel's lattice and spin–orbit shift and the glass's ε∞, which are VASP's.", "check_against_measurements": {"summary": "This method failed its check, against internal photoemission from one group on 12 channels and photoemission from seven groups on silicon. Between channels, a change in the insulator's conduction edge over the channel's valence edge was 0.68 eV off (root mean square), where 0.5 was allowed and predicting no change gives 0.70. A change of insulator was 0.69 eV off for electrons, against 0.64, and 0.87 for holes, against 0.92. Without silica, both were about twice as far off as predicting no change. Against internal photoemission, the conduction edges of insulators other than silica lay 0.5 eV too low on silicon, on average, and 0.5 eV too high on germanium. Barriers for holes were 0.7 eV too high on average, and Al₂O₃'s and HfO₂'s on silicon 0.9 to 2.3 eV too high. Nine of the alloy channels weren't compared, SiGe among them. The channel's gap, which the barrier for electrons subtracts, is unchecked, as are the density, the permittivity and the bonds.", "properties": {}}, "caveats": ["The potential feels no long-range field, and it sets where the ions near the interface end up, and so the interface's dipole. Melting eight pairs again in r²SCAN moved their mean barriers by up to 0.7 eV, and the standard errors leave that out.", "A stack has a gap if r²SCAN gives it over 0.3 eV at its one k-point. The others are averaged in, and the mean is unsound if they are the majority.", "By our own rule, a cell is partly crystallised if its cations' strongest Bragg peak is over half a perfect crystal's. Glassy ones have 0.15 to 0.4 of it, and some lie between.", "The hybrid's gaps of these glasses can miss those of real films by about 2 eV either way. Silica's is 9.9 eV against a measured 8.9 (Afanas'ev and Stesmans, 2000)."], "this_stack": {"electron_barrier_ev": 4.602, "hole_barrier_ev": 4.348, "r2scan_gap_at_one_k_point_ev": 0.398}, "mean_of_all_stacks": {"electron_barrier_ev": 3.876, "hole_barrier_ev": 5.073, "percent_with_a_gap": 80.0}, "partly_crystallised": false, "strongest_bragg_peak_of_the_cations": 0.189, "mean_atom_of_the_channel_faces": {"bonds_to_insulator_anions": 1.938, "bonds_to_insulator_cations": 0.0, "bonds_along_the_face": 0.0, "share_with_under_four_bonds": 0.125}, "largest_force_left_ev_angstrom": 0.134, "quench_ps": 13.8, "structure_from_learned_potential": {"lattice_angstrom": [[11.106, 0.0, 0.0], [0.0, 11.106, 0.0], [0.0, 0.0, 32.045]], "sites_fractional": [["Si", 0.9747, 0.9816, 0.4293], ["Ge", 0.2747, 0.2605, 0.4355], ["Si", 0.995, 0.517, 0.4371], ["Ge", 0.2541, 0.7923, 0.4413], ["Si", 0.539, 0.0112, 0.4376], ["Ge", 0.7964, 0.2982, 0.4273], ["Si", 0.4793, 0.4709, 0.4339], ["Ge", 0.7767, 0.7729, 0.4255], ["Si", 0.1298, 0.387, 0.3959], ["Ge", 0.3917, 0.119, 0.3935], ["Si", 0.1166, 0.8754, 0.3891], ["Ge", 0.3848, 0.6406, 0.3972], ["Si", 0.6219, 0.3771, 0.3893], ["Ge", 0.8887, 0.1349, 0.3873], ["Si", 0.6276, 0.8829, 0.3879], ["Ge", 0.8928, 0.6315, 0.3859], ["Si", 0.0156, 0.2597, 0.3473], ["Ge", 0.2503, 0.0025, 0.349], ["Si", 0.0089, 0.7542, 0.3433], ["Ge", 0.2528, 0.5117, 0.3505], ["Si", 0.5058, 0.2469, 0.347], ["Ge", 0.7521, 0.0097, 0.3459], ["Si", 0.5052, 0.7523, 0.3479], ["Ge", 0.7489, 0.5057, 0.3471], ["Si", 0.1223, 0.125, 0.3033], ["Ge", 0.3778, 0.375, 0.3033], ["Si", 0.1223, 0.625, 0.3033], ["Ge", 0.3778, 0.875, 0.3033], ["Si", 0.6223, 0.125, 0.3033], ["Ge", 0.8778, 0.375, 0.3033], ["Si", 0.6223, 0.625, 0.3033], ["Ge", 0.8778, 0.875, 0.3033], ["Si", 0.0027, 0.0, 0.2599], ["Ge", 0.2472, 0.25, 0.2599], ["Si", 0.0027, 0.5, 0.2599], ["Ge", 0.2472, 0.75, 0.2599], ["Si", 0.5027, 0.0, 0.2599], ["Ge", 0.7472, 0.25, 0.2599], ["Si", 0.5027, 0.5, 0.2599], ["Ge", 0.7472, 0.75, 0.2599], ["Si", 0.1223, 0.375, 0.2166], ["Ge", 0.3778, 0.125, 0.2166], ["Si", 0.1223, 0.875, 0.2166], ["Ge", 0.3778, 0.625, 0.2166], ["Si", 0.6223, 0.375, 0.2166], ["Ge", 0.8778, 0.125, 0.2166], ["Si", 0.6223, 0.875, 0.2166], ["Ge", 0.8778, 0.625, 0.2166], ["Si", 0.0027, 0.25, 0.1733], ["Ge", 0.2472, 0.0, 0.1733], ["Si", 0.0027, 0.75, 0.1733], ["Ge", 0.2472, 0.5, 0.1733], ["Si", 0.5027, 0.25, 0.1733], ["Ge", 0.7472, 0.0, 0.1733], ["Si", 0.5027, 0.75, 0.1733], ["Ge", 0.7472, 0.5, 0.1733], ["Si", 0.1223, 0.125, 0.13], ["Ge", 0.3778, 0.375, 0.13], ["Si", 0.1223, 0.625, 0.13], ["Ge", 0.3778, 0.875, 0.13], ["Si", 0.6223, 0.125, 0.13], ["Ge", 0.8778, 0.375, 0.13], ["Si", 0.6223, 0.625, 0.13], ["Ge", 0.8778, 0.875, 0.13], ["Si", 0.0106, 0.9931, 0.0845], ["Ge", 0.2506, 0.2469, 0.0831], ["Si", 0.0032, 0.4981, 0.0834], ["Ge", 0.2426, 0.7514, 0.0868], ["Si", 0.4933, 0.0117, 0.0896], ["Ge", 0.7531, 0.2488, 0.087], ["Si", 0.506, 0.4945, 0.0879], ["Ge", 0.7553, 0.7459, 0.0872], ["Si", 0.1212, 0.3667, 0.0385], ["Ge", 0.3867, 0.1241, 0.0376], ["Si", 0.1341, 0.8732, 0.0366], ["Ge", 0.3756, 0.6197, 0.0495], ["Si", 0.6348, 0.3793, 0.0445], ["Ge", 0.8919, 0.1308, 0.044], ["Si", 0.6133, 0.8781, 0.0553], ["Ge", 0.8856, 0.6308, 0.0384], ["Si", 0.0429, 0.2048, 0.9957], ["Ge", 0.2946, 0.9666, 0.9918], ["Si", 0.0365, 0.7249, 0.9929], ["Ge", 0.2465, 0.5133, 0.001], ["Si", 0.5348, 0.2438, 0.9999], ["Ge", 0.7384, 0.0005, 0.0137], ["Si", 0.4992, 0.7527, 0.0135], ["Ge", 0.7177, 0.5389, 0.9962], ["O", 0.6218, 0.1354, 0.9761], ["O", 0.5583, 0.7075, 0.8675], ["O", 0.3625, 0.0521, 0.6156], ["Si", 0.2885, 0.2303, 0.7963], ["Si", 0.1221, 0.6815, 0.7727], ["O", 0.3812, 0.3756, 0.4523], ["Si", 0.7085, 0.263, 0.8092], ["Si", 0.0677, 0.5851, 0.6858], ["O", 0.3969, 0.6226, 0.5825], ["Si", 0.7391, 0.9772, 0.5609], ["O", 0.2097, 0.8704, 0.6015], ["Si", 0.7092, 0.1561, 0.4954], ["O", 0.0652, 0.4408, 0.6938], ["O", 0.0921, 0.5927, 0.6348], ["Si", 0.4803, 0.2607, 0.8636], ["Si", 0.4781, 0.9559, 0.529], ["O", 0.8742, 0.8873, 0.4461], ["O", 0.7388, 0.1193, 0.814], ["Si", 0.0671, 0.5157, 0.5918], ["O", 0.7515, 0.509, 0.5181], ["O", 0.23, 0.1768, 0.4808], ["O", 0.7422, 0.9692, 0.7469], ["O", 0.6269, 0.9368, 0.673], ["Si", 0.7473, 0.8659, 0.9286], ["O", 0.9447, 0.6581, 0.6929], ["O", 0.2624, 0.9362, 0.8559], ["O", 0.7692, 0.174, 0.9137], ["O", 0.8837, 0.3846, 0.9026], ["Si", 0.9144, 0.0194, 0.6276], ["Si", 0.4428, 0.4419, 0.9323], ["Si", 0.566, 0.7727, 0.8228], ["O", 0.7155, 0.5219, 0.8783], ["O", 0.8655, 0.9699, 0.6726], ["O", 0.4146, 0.8423, 0.987], ["Si", 0.2155, 0.0049, 0.8973], ["Si", 0.138, 0.4252, 0.8044], ["O", 0.1128, 0.3628, 0.8506], ["O", 0.1388, 0.5738, 0.5523], ["O", 0.2636, 0.9366, 0.4691], ["O", 0.93, 0.5481, 0.8417], ["O", 0.6384, 0.351, 0.6856], ["O", 0.1468, 0.1093, 0.995], ["Si", 0.1137, 0.6631, 0.5135], ["O", 0.1103, 0.3786, 0.5972], ["Si", 0.7199, 0.7442, 0.5996], ["Si", 0.5964, 0.6898, 0.7367], ["O", 0.7766, 0.0444, 0.518], ["O", 0.4926, 0.3364, 0.964], ["O", 0.3449, 0.1912, 0.7521], ["O", 0.7536, 0.5432, 0.6698], ["O", 0.7271, 0.7022, 0.4712], ["O", 0.8706, 0.3258, 0.7135], ["O", 0.8106, 0.2449, 0.4789], ["O", 0.3276, 0.4309, 0.6227], ["O", 0.0226, 0.5931, 0.4801], ["O", 0.7311, 0.7249, 0.7209], ["O", 0.5941, 0.9791, 0.5584], ["O", 0.4327, 0.0214, 0.7054], ["Si", 0.6352, 0.6269, 0.8983], ["Si", 0.1203, 0.1434, 0.669], ["O", 0.6281, 0.9051, 0.8182], ["Si", 0.7882, 0.4895, 0.5668], ["Si", 0.8988, 0.2419, 0.9093], ["Si", 0.4407, 0.4944, 0.6009], ["O", 0.0137, 0.7574, 0.8624], ["O", 0.86, 0.8995, 0.9001], ["O", 0.5467, 0.08, 0.7728], ["Si", 0.6421, 0.1105, 0.9236], ["O", 0.9894, 0.9293, 0.5971], ["Si", 0.3985, 0.1466, 0.5804], ["O", 0.2011, 0.7936, 0.7887], ["O", 0.9817, 0.7075, 0.7829], ["O", 0.7255, 0.3637, 0.5823], ["O", 0.7077, 0.7256, 0.9272], ["O", 0.508, 0.9361, 0.4799], ["Si", 0.7335, 0.2773, 0.7137], ["Si", 0.5971, 0.3076, 0.5666], ["O", 0.5907, 0.302, 0.8353], ["O", 0.217, 0.2384, 0.6513], ["O", 0.0454, 0.0402, 0.468], ["O", 0.5388, 0.5128, 0.6367], ["O", 0.7904, 0.8973, 0.9767], ["O", 0.3843, 0.8563, 0.6555], ["Si", 0.6195, 0.4914, 0.6772], ["O", 0.1574, 0.5671, 0.802], ["Si", 0.4862, 0.7253, 0.566], ["Si", 0.7403, 0.0009, 0.6971], ["O", 0.5759, 0.7682, 0.6033], ["O", 0.1498, 0.0111, 0.5388], ["Si", 0.6683, 0.0128, 0.7883], ["O", 0.3294, 0.9807, 0.7792], ["Si", 0.656, 0.6023, 0.4974], ["O", 0.8848, 0.4247, 0.4418], ["O", 0.1492, 0.6479, 0.7228], ["O", 0.525, 0.2098, 0.5951], ["Si", 0.109, 0.2158, 0.8558], ["Si", 0.9154, 0.6936, 0.829], ["Si", 0.491, 0.8989, 0.6871], ["O", 0.1948, 0.1495, 0.8902], ["O", 0.4239, 0.3751, 0.8881], ["O", 0.9736, 0.1818, 0.8713], ["O", 0.9285, 0.4984, 0.5774], ["O", 0.5926, 0.677, 0.7859], ["O", 0.1878, 0.0115, 0.6693], ["O", 0.6066, 0.6591, 0.0019], ["O", 0.2954, 0.2466, 0.5741], ["O", 0.0741, 0.2036, 0.7126], ["O", 0.4019, 0.0776, 0.5354], ["Si", 0.1041, 0.8985, 0.5678], ["Si", 0.8357, 0.4559, 0.8612], ["O", 0.643, 0.966, 0.9192], ["O", 0.303, 0.9891, 0.9374], ["Si", 0.9922, 0.8386, 0.9027], ["O", 0.5039, 0.4204, 0.5627], ["O", 0.4217, 0.7986, 0.8181], ["O", 0.531, 0.1644, 0.8981], ["O", 0.7948, 0.0525, 0.5998], ["O", 0.1598, 0.1684, 0.8106], ["O", 0.6176, 0.2342, 0.5235], ["Si", 0.0128, 0.3344, 0.7234], ["O", 0.8117, 0.3497, 0.8273], ["O", 0.0693, 0.7881, 0.5359], ["O", 0.6351, 0.113, 0.4535], ["O", 0.7305, 0.6053, 0.5882], ["O", 0.3163, 0.4858, 0.952], ["Si", 0.236, 0.3232, 0.6116], ["O", 0.5588, 0.5623, 0.7159], ["O", 0.5661, 0.5207, 0.4698], ["O", 0.7755, 0.8361, 0.5649], ["O", 0.0871, 0.9456, 0.909], ["O", 0.4115, 0.8375, 0.5469], ["O", 0.2293, 0.693, 0.4843], ["O", 0.7829, 0.7356, 0.8343], ["O", 0.7265, 0.1447, 0.6944], ["O", 0.3807, 0.2, 0.8344], ["O", 0.6866, 0.2902, 0.7608], ["Si", 0.4158, 0.0648, 0.7524], ["Si", 0.2827, 0.9468, 0.6365], ["Si", 0.178, 0.0415, 0.4899], ["O", 0.2694, 0.3727, 0.7914], ["O", 0.97, 0.2331, 0.9535], ["O", 0.5706, 0.675, 0.529], ["O", 0.7908, 0.7627, 0.6425], ["O", 0.5042, 0.7952, 0.722], ["O", 0.5388, 0.5512, 0.9279], ["Si", 0.3022, 0.8739, 0.8118], ["O", 0.0036, 0.131, 0.6382], ["Si", 0.807, 0.6737, 0.682], ["O", 0.0379, 0.3742, 0.7712], ["O", 0.1368, 0.6215, 0.986], ["O", 0.9931, 0.7629, 0.947]]}, "structure_after_r2scan": {"lattice_angstrom": [[11.106, 0.0, 0.0], [0.0, 11.106, 0.0], [0.0, 0.0, 32.045]], "sites_fractional": [["Si", 0.967, 0.9807, 0.4275], ["Ge", 0.2672, 0.2613, 0.4343], ["Si", 0.984, 0.5133, 0.436], ["Ge", 0.2417, 0.7896, 0.4414], ["Si", 0.5299, 0.0088, 0.4352], ["Ge", 0.7871, 0.2964, 0.4266], ["Si", 0.4724, 0.471, 0.4324], ["Ge", 0.7689, 0.7728, 0.4246], ["Si", 0.1235, 0.3859, 0.3961], ["Ge", 0.3843, 0.1197, 0.3931], ["Si", 0.1101, 0.8737, 0.3884], ["Ge", 0.3786, 0.6427, 0.3978], ["Si", 0.6151, 0.3762, 0.3886], ["Ge", 0.8825, 0.1364, 0.3867], ["Si", 0.6222, 0.8808, 0.3869], ["Ge", 0.8859, 0.6317, 0.3856], ["Si", 0.0124, 0.2586, 0.3469], ["Ge", 0.2476, 0.9995, 0.3484], ["Si", 0.0051, 0.7512, 0.3428], ["Ge", 0.2495, 0.5104, 0.3507], ["Si", 0.5026, 0.2447, 0.3464], ["Ge", 0.7497, 0.0074, 0.3454], ["Si", 0.5013, 0.7497, 0.3473], ["Ge", 0.7461, 0.5024, 0.3465], ["Si", 0.1223, 0.125, 0.3033], ["Ge", 0.3778, 0.375, 0.3033], ["Si", 0.1223, 0.625, 0.3033], ["Ge", 0.3778, 0.875, 0.3033], ["Si", 0.6223, 0.125, 0.3033], ["Ge", 0.8778, 0.375, 0.3033], ["Si", 0.6223, 0.625, 0.3033], ["Ge", 0.8778, 0.875, 0.3033], ["Si", 0.0027, 0.0, 0.2599], ["Ge", 0.2472, 0.25, 0.2599], ["Si", 0.0027, 0.5, 0.2599], ["Ge", 0.2472, 0.75, 0.2599], ["Si", 0.5027, 0.0, 0.2599], ["Ge", 0.7472, 0.25, 0.2599], ["Si", 0.5027, 0.5, 0.2599], ["Ge", 0.7472, 0.75, 0.2599], ["Si", 0.1223, 0.375, 0.2166], ["Ge", 0.3778, 0.125, 0.2166], ["Si", 0.1223, 0.875, 0.2166], ["Ge", 0.3778, 0.625, 0.2166], ["Si", 0.6223, 0.375, 0.2166], ["Ge", 0.8778, 0.125, 0.2166], ["Si", 0.6223, 0.875, 0.2166], ["Ge", 0.8778, 0.625, 0.2166], ["Si", 0.0027, 0.25, 0.1733], ["Ge", 0.2472, 0.0, 0.1733], ["Si", 0.0027, 0.75, 0.1733], ["Ge", 0.2472, 0.5, 0.1733], ["Si", 0.5027, 0.25, 0.1733], ["Ge", 0.7472, 0.0, 0.1733], ["Si", 0.5027, 0.75, 0.1733], ["Ge", 0.7472, 0.5, 0.1733], ["Si", 0.1223, 0.125, 0.13], ["Ge", 0.3778, 0.375, 0.13], ["Si", 0.1223, 0.625, 0.13], ["Ge", 0.3778, 0.875, 0.13], ["Si", 0.6223, 0.125, 0.13], ["Ge", 0.8778, 0.375, 0.13], ["Si", 0.6223, 0.625, 0.13], ["Ge", 0.8778, 0.875, 0.13], ["Si", 0.0076, 0.9936, 0.0845], ["Ge", 0.2465, 0.2477, 0.083], ["Si", 0.0018, 0.496, 0.0837], ["Ge", 0.242, 0.7502, 0.0866], ["Si", 0.491, 0.013, 0.09], ["Ge", 0.753, 0.248, 0.0869], ["Si", 0.5013, 0.497, 0.0881], ["Ge", 0.7512, 0.7489, 0.0883], ["Si", 0.1131, 0.3621, 0.0374], ["Ge", 0.378, 0.1207, 0.0376], ["Si", 0.13, 0.8719, 0.0368], ["Ge", 0.3687, 0.6141, 0.0476], ["Si", 0.6213, 0.369, 0.0452], ["Ge", 0.8835, 0.1242, 0.0427], ["Si", 0.6041, 0.8735, 0.0561], ["Ge", 0.8873, 0.6364, 0.0403], ["Si", 0.0326, 0.1976, 0.9951], ["Ge", 0.286, 0.9636, 0.992], ["Si", 0.0328, 0.7267, 0.9934], ["Ge", 0.2345, 0.5079, 0.0004], ["Si", 0.5206, 0.238, 0.9989], ["Ge", 0.7338, 0.9872, 0.0154], ["Si", 0.4906, 0.7511, 0.0135], ["Ge", 0.7056, 0.5471, 0.0124], ["O", 0.6053, 0.1331, 0.9751], ["O", 0.5387, 0.6891, 0.8661], ["O", 0.344, 0.0472, 0.6123], ["Si", 0.2687, 0.2185, 0.7958], ["Si", 0.101, 0.6693, 0.7755], ["O", 0.3737, 0.3765, 0.4508], ["Si", 0.687, 0.2544, 0.8073], ["Si", 0.0468, 0.5769, 0.6875], ["O", 0.3808, 0.6185, 0.5795], ["Si", 0.72, 0.9723, 0.5594], ["O", 0.1887, 0.8671, 0.5987], ["Si", 0.699, 0.1521, 0.4936], ["O", 0.0418, 0.4327, 0.6949], ["O", 0.0768, 0.5858, 0.6368], ["Si", 0.4617, 0.2525, 0.8632], ["Si", 0.4607, 0.9519, 0.5258], ["O", 0.8661, 0.8878, 0.4446], ["O", 0.7206, 0.1118, 0.8111], ["Si", 0.0478, 0.5164, 0.5926], ["O", 0.7428, 0.5119, 0.5176], ["O", 0.2202, 0.1773, 0.479], ["O", 0.7215, 0.9575, 0.7452], ["O", 0.6049, 0.9244, 0.6716], ["Si", 0.7291, 0.858, 0.9286], ["O", 0.9222, 0.6481, 0.6931], ["O", 0.2541, 0.9223, 0.8565], ["O", 0.754, 0.1604, 0.9136], ["O", 0.8676, 0.3685, 0.902], ["Si", 0.8924, 0.0163, 0.626], ["Si", 0.4254, 0.4355, 0.9322], ["Si", 0.5656, 0.7588, 0.8225], ["O", 0.6957, 0.5055, 0.8815], ["O", 0.8432, 0.9627, 0.6705], ["O", 0.4089, 0.8409, 0.9865], ["Si", 0.203, 0.9918, 0.897], ["Si", 0.1131, 0.4087, 0.8042], ["O", 0.0926, 0.3462, 0.8504], ["O", 0.1163, 0.58, 0.5534], ["O", 0.2525, 0.9362, 0.468], ["O", 0.9049, 0.5363, 0.8422], ["O", 0.6184, 0.3398, 0.6828], ["O", 0.1393, 0.1045, 0.9942], ["Si", 0.097, 0.6641, 0.5129], ["O", 0.0902, 0.3779, 0.5938], ["Si", 0.6987, 0.7398, 0.5984], ["Si", 0.5731, 0.6775, 0.7345], ["O", 0.7618, 0.0389, 0.5168], ["O", 0.4739, 0.3316, 0.9646], ["O", 0.3281, 0.1775, 0.7526], ["O", 0.7329, 0.533, 0.6676], ["O", 0.717, 0.7034, 0.4702], ["O", 0.8493, 0.3104, 0.7117], ["O", 0.8042, 0.2373, 0.4776], ["O", 0.3081, 0.4253, 0.6184], ["O", 0.0117, 0.5906, 0.4787], ["O", 0.7063, 0.7154, 0.718], ["O", 0.5755, 0.9761, 0.5556], ["O", 0.4125, 0.009, 0.7053], ["Si", 0.6165, 0.6158, 0.8988], ["Si", 0.0997, 0.1397, 0.6669], ["O", 0.6257, 0.8937, 0.819], ["Si", 0.7695, 0.4883, 0.5668], ["Si", 0.884, 0.2261, 0.9089], ["Si", 0.4226, 0.4896, 0.5979], ["O", 0.9835, 0.7432, 0.8644], ["O", 0.8432, 0.8949, 0.9009], ["O", 0.5234, 0.059, 0.7742], ["Si", 0.6248, 0.1021, 0.9236], ["O", 0.9688, 0.9313, 0.594], ["Si", 0.3786, 0.1423, 0.5772], ["O", 0.1905, 0.771, 0.7933], ["O", 0.9607, 0.7009, 0.7853], ["O", 0.7071, 0.3601, 0.5801], ["O", 0.6925, 0.7176, 0.9253], ["O", 0.4952, 0.9327, 0.477], ["Si", 0.7109, 0.2662, 0.712], ["Si", 0.5796, 0.3041, 0.5633], ["O", 0.5684, 0.2916, 0.833], ["O", 0.1933, 0.2362, 0.6481], ["O", 0.0363, 0.0408, 0.466], ["O", 0.5181, 0.5039, 0.6347], ["O", 0.7738, 0.8849, 0.9767], ["O", 0.3622, 0.8513, 0.6527], ["Si", 0.5988, 0.4802, 0.6751], ["O", 0.1288, 0.5507, 0.8034], ["Si", 0.469, 0.7226, 0.5633], ["Si", 0.7176, 0.99, 0.6956], ["O", 0.5551, 0.7671, 0.6015], ["O", 0.1346, 0.0123, 0.5371], ["Si", 0.6512, 0.0012, 0.7875], ["O", 0.3019, 0.9647, 0.7776], ["Si", 0.6462, 0.6028, 0.4962], ["O", 0.8709, 0.4254, 0.442], ["O", 0.1254, 0.6387, 0.7253], ["O", 0.505, 0.2064, 0.5911], ["Si", 0.0906, 0.199, 0.8552], ["Si", 0.8891, 0.6806, 0.8301], ["Si", 0.4682, 0.8877, 0.6855], ["O", 0.1776, 0.1353, 0.8896], ["O", 0.4103, 0.3686, 0.888], ["O", 0.9553, 0.1641, 0.8704], ["O", 0.9072, 0.5028, 0.5805], ["O", 0.5752, 0.6655, 0.7836], ["O", 0.1682, 0.0088, 0.666], ["O", 0.6021, 0.6598, 0.9986], ["O", 0.2729, 0.24, 0.571], ["O", 0.0574, 0.1962, 0.7114], ["O", 0.3839, 0.0735, 0.5321], ["Si", 0.0844, 0.8997, 0.5651], ["Si", 0.8137, 0.4415, 0.862], ["O", 0.6238, 0.9571, 0.9201], ["O", 0.2906, 0.981, 0.9373], ["Si", 0.9733, 0.8298, 0.9036], ["O", 0.4865, 0.417, 0.5593], ["O", 0.4208, 0.7992, 0.8162], ["O", 0.5154, 0.1565, 0.8973], ["O", 0.7719, 0.0486, 0.5987], ["O", 0.1411, 0.1535, 0.8098], ["O", 0.6049, 0.2321, 0.5202], ["Si", 0.9902, 0.3232, 0.7232], ["O", 0.7893, 0.3393, 0.8269], ["O", 0.0487, 0.7915, 0.5324], ["O", 0.6272, 0.1091, 0.4512], ["O", 0.7018, 0.6001, 0.5873], ["O", 0.2972, 0.4784, 0.9506], ["Si", 0.2145, 0.319, 0.6081], ["O", 0.5382, 0.5487, 0.7142], ["O", 0.5614, 0.517, 0.4683], ["O", 0.7559, 0.8311, 0.5638], ["O", 0.0751, 0.9303, 0.9081], ["O", 0.3937, 0.8337, 0.5436], ["O", 0.2161, 0.6919, 0.4849], ["O", 0.7529, 0.7165, 0.8339], ["O", 0.6995, 0.1333, 0.6935], ["O", 0.3587, 0.1933, 0.835], ["O", 0.6638, 0.2836, 0.759], ["Si", 0.3937, 0.0484, 0.7526], ["Si", 0.2629, 0.9433, 0.6335], ["Si", 0.1678, 0.0424, 0.4885], ["O", 0.2437, 0.3594, 0.7893], ["O", 0.9596, 0.2181, 0.9522], ["O", 0.5555, 0.6749, 0.5263], ["O", 0.7738, 0.7532, 0.6407], ["O", 0.4788, 0.7797, 0.719], ["O", 0.5208, 0.5451, 0.93], ["Si", 0.2928, 0.8594, 0.8123], ["O", 0.9799, 0.1285, 0.6374], ["Si", 0.7856, 0.6634, 0.6802], ["O", 0.0109, 0.3588, 0.7716], ["O", 0.1301, 0.622, 0.986], ["O", 0.9761, 0.757, 0.9486]]}, "definitions": "The barrier for holes is the channel's valence edge less the insulator's, and that for electrons is the insulator's conduction edge less the channel's. By our own rule, the glass's valence edge passes over one filled level for every 20 anions, which in oxides usually puts it 0.2 to 0.7 eV under the highest, and with nitrogen can put it further. Its conduction edge passes over up to as many empty levels that are spread over fewer than ten atoms.", "run_times": ["r²SCAN and HSE06 on the channel's crystal in our DFT code (8 atoms): 40 s on 16 vCPUs (AMD EPYC).", "melt, quench and vibrations of the glass with PET-MAD, 6 runs (117 atoms): 2,438 to 2,602 s each on 4 vCPUs (AMD EPYC).", "r²SCAN relaxation of the glass in our DFT code, 6 runs (117 atoms): 114 to 294 s each on 16 vCPUs (AMD EPYC, Intel Xeon).", "levels of the glass in our DFT code, once with HSE06 and twice with dielectric-dependent PBE0, 6 runs (117 atoms): 205 to 374 s each on 16 vCPUs (AMD EPYC, Intel Xeon).", "melt and quench of the insulator on the channel with PET-MAD, 10 runs (239 atoms): 703 to 1,711 s each on 16 vCPUs (AMD EPYC, Intel Xeon).", "r²SCAN relaxation of the stack in our DFT code, 10 runs (239 atoms): 153 to 458 s each on 16 vCPUs (AMD EPYC, Intel Xeon)."]}